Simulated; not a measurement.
{"formula": "La2YP3", "space_group": "I4/mmm", "property": "electric field gradients and quadrupole couplings", "method": {"name": "r²SCAN+rVV10", "program": "dft", "known_error": "In our tests on 74 crystals, 83 quadrupole couplings of various elements lay typically 10% from the measured ones, and within 25% four times in five, though small ones can be far off."}, "notes": ["The gradients are for atoms at rest. Vzz is the tensor's principal value of largest size. A coupling is the size of eQVzz/h, for the isotope's tabulated quadrupole moment Q (Stone, IAEA, INDC(NDS)-0833, 2021). A site's number counts its element's sites in the structure's order."], "caution": "Some of these results are doubtful; see the notes after them.", "values": {"sites": {"La": {"Vzz_1e21_V_per_m2": 2.05, "asymmetry": 0.0, "Vzz_axis": "along c (towards a neighbouring P)", "isotope": "139La", "quadrupole_coupling_size_MHz": 10.2, "highest_NQR_line_MHz": 2.19}, "Y": {"Vzz_1e21_V_per_m2": -3.49, "asymmetry": 0.0}, "P1": {"Vzz_1e21_V_per_m2": -2.6, "asymmetry": 0.0}, "P2": {"Vzz_1e21_V_per_m2": 1.04, "asymmetry": 0.0}}}, "structure": {"cell": {"a": 4.201, "c": 17.76}, "sites": [["La", "4e", 0, 0, 0.3351], ["Y", "2a", 0, 0, 0], ["P", "2b", 0, 0, 0.5], ["P", "4e", 0, 0, 0.1623]], "relaxed_in": "r²SCAN+rVV10", "starting_structure": "a calculated one from the Alexandria database"}, "ground_state": {"method": "r²SCAN+rVV10", "program": "dft", "energy_above_hull_meV_per_atom": 36, "magnetic_order": "none"}, "notes_on_the_results": {"notes": ["At Y, P1 and P2, a coarser mesh of k-points may change the gradient by up to a quarter, or by 0.04 × 10²¹ V/m² where it is small.", "The remaining notes are on the crystal's structure and ground state.", "The ground state's bands, in r²SCAN+rVV10, touch or overlap only slightly, and that functional can close a real gap."]}, "run_times": {"this_property": ["r²SCAN+rVV10 single point with electric field gradients (6 atoms, 2,700 k-points): 9 s on 16 vCPUs (Intel Xeon).", "r²SCAN+rVV10 single point with electric field gradients (6 atoms, 1,125 k-points): 25 s on 4 vCPUs (Intel Xeon).", "Together these used 4.1 vCPU-minutes."]}}